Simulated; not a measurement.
{"formula": "SrAu5", "space_group": "P6/mmm", "property": "electron–phonon coupling and superconductivity", "method": {"name": "Harmonic phonons and their coupling to the electrons by linear response in PBEsol, with spin–orbit coupling, and then the isotropic Eliashberg equations, with an assumed μ* of 0.13, the conventional value (arXiv:cond-mat/9604124), which we take at the phonons' root mean square energy", "program": "dft", "known_error": "In our tests on 11 heavy superconductors it gave 0.4 to 3.4 times the measured transition temperatures, and typically 0.8 times."}, "notes": ["The mesh of phonons stands for a supercell 11 Å wide. The electrons' smearing of 0.4 eV, with which the phonons were calculated, can hide a weak charge-density wave. For the sums over the Fermi surface, the phonons and their coupling were interpolated onto a much denser mesh.", "A transition temperature of zero means that none was found down to 0.1 K.", "It's in PBEsol since the DFT code's linear response in r²SCAN doesn't take spin–orbit coupling."], "caution": "Some of these results are doubtful; see the notes after them.", "structure": {"cell": {"a": 5.661, "c": 4.607}, "sites": [["Sr", "1a", 0, 0, 0], ["Au", "2c", "1/3", "2/3", 0], ["Au", "3g", 0.5, 0, 0.5]], "relaxed_in": "r²SCAN", "starting_structure": "a measured one from the Crystallography Open Database"}, "values": {"electron_phonon_coupling_lambda": 0.35, "lambda_by_the_element_that_moves": {"Sr": 0.05, "Au": 0.31}, "three_lowest_branches_share_of_lambda_percent": 39, "most_strongly_coupled_share_of_the_zone_that_gives_half_of_lambda_percent": 42, "superconducting_temperature_K": 0.0, "superconducting_temperature_at_other_mu_star_K": {"0.10": 0.15, "0.16": 0}, "superconducting_temperature_anisotropic_K": 0.0, "sommerfeld_coefficient_with_phonon_enhancement_mJ_per_K2_per_mol_of_formula_units": 6.4, "states_of_both_spins_at_fermi_level_per_eV_per_atom": 0.33, "plasma_energy_eV": 5.1, "root_mean_square_fermi_speed_1e6_m_per_s": 0.79, "coupling_weighted_logarithmic_mean_phonon_energy_meV": 7.2, "coupling_weighted_root_mean_square_phonon_energy_meV": 8.8, "lambda_times_mean_square_phonon_energy_meV2": 28, "phonon_energy_below_which_half_of_lambda_lies_meV": 6.5, "highest_phonon_energy_meV": 24}, "ground_state": {"method": "r²SCAN", "program": "dft", "energy_above_hull_meV_per_atom": 0, "magnetic_order": "none"}, "notes_on_the_results": {"notes": ["The values aren't for the structure given, but for the one to which it relaxes again in PBEsol without spin–orbit coupling, where its volume is 2.9% smaller.", "With an eighth of the points on the mesh for the Fermi surface, λ comes out 10% lower. That is usually mostly the coarser mesh's own error, and no error bar. The full mesh's density of states is within 3% of the converged one. The phonons' own mesh wasn't refined. At q = (0, 0, 0.5) and q = (0.5, 0, 0.5) in the reciprocal axes of the cell that is given, where a distortion would double the primitive cell, the phonons are merely interpolated, so an instability there could be missed.", "The remaining notes are on the crystal's structure and ground state.", "Learned potentials relaxed some other structures of this formula and put them higher, and DFT didn't calculate them, so one may still be lower."]}, "run_times": {"this_property": ["PBEsol single point, 2 runs (6 atoms): 4 s (80 k-points) and 8 s (891 k-points) on 4 vCPUs (AMD EPYC).", "PBEsol relaxation, 2 runs (6 atoms): 13 s (392 k-points, 5 steps) and 17 s (891 k-points, 4 steps) on 4 vCPUs (AMD EPYC).", "PBEsol+SOC DFPT electron–phonon coupling with its ground state, Boltzmann resistivity and Eliashberg equations (6 atoms, 324 k-points, 12-point q-mesh, 6,144-point fine k- and q-mesh): 42 min on 60 vCPUs (AMD EPYC).", "Together these used 42 vCPU-hours."]}}